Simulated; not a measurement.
{"formula": "CaTi2O5", "space_group": "Cmcm", "property": "relaxed structure and formation energy", "method": {"name": "r²SCAN", "program": "dft", "known_error": "On oxides and halides in our tests, it missed measured formation enthalpies by 0.07 eV per atom and volumes by 1% on average. Its competing phases and elements may have used any of our builds. Put on one zero, their energies agreed within 0.13 meV per atom in nine of ten, but about one magnetic run in fifty ended in another state."}, "notes": ["A learned potential took the relaxation's first steps, and DFT finished it. No distortion of lower symmetry was looked for, except any that an order of spins or orbitals brings, so the crystal may be unstable against one.", "The hull is built from a list of measured and predicted phases of these elements, in the same method. Most of those were relaxed by a learned potential and then loosely by DFT, which in a few left the potential's cell as it was.", "In our tests the cohesive energies of 22 transition metals missed by 0.4 eV per atom on average, and a compound carries its elements' errors in proportion.", "A label such as O1 counts that element's sites, in the structure's order.", "The formation energy is relative to fcc Ca, ω-Ti (lower in r²SCAN than its usual form) and O₂ molecules.", "In a wide-gap oxide of Ti, V, Nb, Ta, Mo or W, the gap in r²SCAN is typically 0 to 15% below the measured edge of absorption, by our tests."], "values": {"formation_energy_eV_per_atom": -3.334, "energy_above_hull_meV_per_atom": 74, "cohesive_energy_eV_per_atom": 6.54, "band_gap_eV": 3.19, "gap_is_direct": false, "least_direct_gap_eV": 3.25, "density_g_per_cm3": 3.56, "volume_Å3_per_atom": 12.59, "magnetic_order": "none", "dimensions_of_bonding": 3, "is_polar": false, "nearest_neighbours_Å": {"Ti–O": 1.8, "Ca–O": 2.22}, "neighbours": {"Ca": "6 O (4 at 2.22 and 2 at 2.39 Å)", "Ti": "6 O (5 at 1.80 to 2.02 and 1 at 2.38 Å)", "O1": "2 Ti at 2.02 Å (146° apart) and 2 Ca at 2.22 Å", "O2": "2 Ti at 1.80 and 1.98 Å (101° apart) and 1 Ca at 2.22 Å", "O3": "3 Ti (2 at 1.94 and 1 at 2.38 Å, the nearest two 143° apart) and 1 Ca at 2.39 Å"}, "shortest_distances_of_other_pairs_Å": {"Ti–Ti": 2.93, "Ca–Ti": 3.24, "Ca–Ca": 3.68}, "lowest_mixture_of_other_formulas": [{"formula": "CaTiO3", "space_group": "Pnma", "share_of_atoms": 0.625, "formation_energy_eV_per_atom": -3.447, "structure_is_from": "the Materials Project"}, {"formula": "TiO2", "space_group": "I4_1/amd", "share_of_atoms": 0.375, "formation_energy_eV_per_atom": -3.326, "structure_is_from": "the Materials Project"}], "energy_above_that_mixture_meV_per_atom": 68}, "structure": {"cell": {"a": 3.682, "b": 10.386, "c": 10.536}, "sites": [["Ca", "4c", 0, 0.1997, 0.25], ["Ti", "8f", 0, 0.1238, 0.5665], ["O", "4c", 0, 0.8196, 0.25], ["O", "8f", 0, 0.0449, 0.105], ["O", "8f", 0, 0.3174, 0.0553]], "relaxed_in": "r²SCAN", "before_relaxation": {"source": "a calculated one from the Open Quantum Materials Database", "space_group": "Cmcm", "cell": {"a": 3.727, "b": 10.305, "c": 10.404}, "sites": [["Ca", "4c", 0, 0.2014, 0.25], ["Ti", "8f", 0, 0.1274, 0.5637], ["O", "4c", 0, 0.8167, 0.25], ["O", "8f", 0, 0.0447, 0.1077], ["O", "8f", 0, 0.3152, 0.0522]]}}, "notes_on_the_results": {"notes": ["Through its 6 O, Ca shares edges with 6 Ti, and corners with 2 Ca (Ca–O–Ca 112°) and 2 Ti. Through its 6 O, Ti shares edges with 3 Ca and 3 Ti, and corners with 1 Ca and 3 Ti (Ti–O–Ti 143 to 146°).", "The crystal lies 74 meV per atom above another structure of this formula, one built by analogy with a form of CaGe₂O₅, in space group Pbam. That structure has a formation energy of −3.408 eV per atom and 11.8 Å³ per atom, and is listed with 32 atoms in its primitive cell. On its own mesh of k-points, that structure's gap is 3.1 eV in r²SCAN.", "The TiO₂ in the mixture lies 14 meV per atom below its usual form, which is in space group P4_2/mnm (COD 9001681).", "No moments survive from a start with parallel spins.", "The band gap is indirect, from a point near k = (0.31, 0.08, 0) to Γ. The least direct gap lies at Γ. Here k is in the reciprocal axes of the conventional cell."]}, "run_times": {"relaxation_and_ground_state": ["The learned potential PET-MAD, first guess at the structure, which DFT may not use (16 atoms): 15 s on 4 vCPUs (AMD EPYC).", "r²SCAN single point, 2 runs (16 atoms): 15 s (180 k-points) and 16 s (48 k-points, spin-polarised) on 4 vCPUs (AMD EPYC).", "r²SCAN relaxation (16 atoms, 48 k-points, 7 steps): 19 s on 4 vCPUs (AMD EPYC).", "r²SCAN single point with band energies (16 atoms, 48 k-points, bands at 83 k-points): 9 s on 16 vCPUs (AMD EPYC).", "r²SCAN single point with band energies, 2 runs (16 atoms, 48 k-points): 9 s (bands at 10 k-points) and 10 s (bands at 11 k-points) on 4 vCPUs (AMD EPYC).", "Together these used 8.0 vCPU-minutes."]}}